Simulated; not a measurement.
{"formula": "Bi2W2O9", "space_group": "Pbcn", "property": "refractive index and optical absorption", "method": {"name": "r²SCAN by independent particles, moved to HSE06's gap, without excitons, local fields, phonons or spin–orbit coupling", "program": "dft", "known_error": "In our tests on 54 crystals with direct gaps over 1.2 eV, it missed the refractive index measured below the gap by 3% on average, while Abbe numbers were about a quarter too high, and absorption near the edge was often only half the measured."}, "notes": ["If p, d or f levels of Bi and W form a band edge, spin–orbit coupling mixes them, which can brighten a weak or forbidden transition, though not one that parity forbids, and can shrink the spread between polarisations.", "The onsets share the error of HSE06's gap. In our tests on 25 oxides of early transition metals to which it gave 2 to 4 eV, HSE06 missed the measured gap, mostly an edge of absorption, by 0.4 eV on average, and was usually too wide.", "Coordinates of k are in the reciprocal axes of the conventional cell."], "caution": "Some of these results are doubtful; see the notes after them.", "values": {"refractive_index_at_long_wavelengths": 2.33, "electronic_permittivity": 5.45, "refractive_index_at_589_nm": 2.43, "refractive_index_at_589_nm_by_polarisation": {"along a": 2.47, "along b": 2.44, "along c": 2.37}, "birefringence_at_long_wavelengths": 0.074, "birefringence_at_589_nm": 0.093, "abbe_number": 20, "onset_of_direct_absorption_at_1_per_μm_eV": 3.84, "onset_above_band_gap_eV": 0.25, "onset_of_direct_absorption_at_10_per_μm_eV": 4.26, "direct_absorption_at_589_nm_per_μm": 0, "efficiency_of_an_ideal_solar_cell_0.5_μm_thick_by_direct_absorption_percent": 0.4}, "structure": {"cell": {"a": 23.837, "b": 5.437, "c": 5.458}, "sites": [["Bi", "8d", 0.1963, 0.2282, 0.134], ["W", "8d", 0.0764, 0.2543, 0.6666], ["O", "4c", 0, 0.6911, 0.25], ["O", "8d", 0.0655, 0.0423, 0.4256], ["O", "8d", 0.0879, 0.4695, 0.9937], ["O", "8d", 0.1514, 0.1809, 0.7269], ["O", "8d", 0.2498, 0.0121, 0.414]], "relaxed_in": "r²SCAN", "starting_structure": "a measured one from the Crystallography Open Database"}, "ground_state": {"method": "r²SCAN", "program": "dft", "energy_above_hull_meV_per_atom": 0, "magnetic_order": "none"}, "notes_on_the_results": {"notes": ["Every transition is moved up by 0.76 eV, which makes the least direct gap 3.64 eV, as in HSE06. The band gap in HSE06 is 3.59 eV, and without phonons nothing is absorbed between the two.", "The transition across r²SCAN's least direct gap, at a point near k = (0, 0.08, 0), is weak: its Kane energy 2|p|²/m is 0.07 eV, as a mean over polarisations (0.13 along a, 0.06 along b and 0.01 along c). Several states lie at each end, and the Kane energy is summed over those at one end. The first transition at that point whose mean Kane energy is 1 eV or more lies 1.28 eV higher.", "Some polarisation reaches 1 per μm at 3.67 eV, and at 3.94 eV all of them do, a spread of 0.27 eV. By axis, it is first reached at 3.67 eV along a, 3.83 eV along b and 3.94 eV along c. In between, the strongest absorption falls back to 1.2 per μm, at 3.76 eV.", "Up to 11 eV, the mean ε₂, smoothed, has peaks of 9.1 at 5.4 eV and 8.9 at 6.2 eV.", "Spin–orbit coupling, which is left out, narrows the least direct gap by 0.07 eV, and may move the onsets by as much.", "The remaining notes are on the crystal's structure and ground state.", "Without spin–orbit coupling, a wide gap in r²SCAN of an oxide of Bi is typically within about 10% of the measured edge of absorption."]}, "run_times": {"this_property": ["HSE06 single point with band energies (52 atoms, 18 k-points, bands at 4 k-points): 67 s on 32 vCPUs (AMD EPYC).", "r²SCAN single point with independent-particle optics, 2 runs (52 atoms, 24 k-points): 29 s (1 k-point for the optics, 120 empty bands) and 11 min (192 empty bands) on 16 vCPUs (AMD EPYC).", "Together these used 3.7 vCPU-hours."]}}